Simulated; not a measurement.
{"material": "amorphous SiO₂/largely crystalline HfO₂ with an oxide layer of 75% U and 25% Yb", "family": "dipole layers between amorphous silica and largely crystalline hafnia", "design": {"dopant": "U", "codopant": "Yb", "share": 25}, "added_cations_1e14_per_cm2": {"U": 5.44, "Yb": 1.81}, "method": "Learned potentials made this structure. NEP89 quenched the two films, and PET-MAD relaxed them, and then, with every mass set to 25 u, melted the middle of the stack at 5000 K, held it at 3200 K for 4.5 ps, cooled it to 1400 K in 9 ps and then to 100 K, and relaxed it. r²SCAN in VASP at 420 eV (PAW, Γ point, dipole correction) then relaxed it for up to 12 steps, towards 0.12 eV/Å. Atoms tagged 0 stayed where the potentials put them, and those tagged 2 moved as one body. A threshold shift is the vacuum step of a blank, which is the same stack with a layer of HfO₂, less this stack's. The learned potential is poor for open 4f shells, so it melted Lu in place of Yb, and only the DFT relaxation tells the two apart. There Yb is trivalent, with its 4f electrons held in the core, so their levels are left out of the gap. Our DFT code has no PAW file of Eu, Gd or Yb with 4f in the core, so VASP calculated these cells. The undoped ones are our DFT code's.", "check_against_measurements": "This method missed its check: for six elements, differences between mean shifts were 0.32 V off, where 0.25 was allowed and predicting no change gives 0.44. That supports a large change's direction, and not its size. The other quantities are unchecked. No measured shift was compared for U. No measured shift was compared for Yb.", "limits": "There is no silicon channel, gate metal or fixed charge, and the layer was put at the interface by hand. The potentials have no explicit long-range electrostatics. PET-MAD's energies favour large dipoles more than r²SCAN's do, so it probably exaggerates differences between layers. The slab's free faces can set its gap. The melt's height is fixed by an assumed volume for each oxide, which the added thickness mostly repeats.", "note": "This is one small glass. Its step scatters from glass to glass by 0.6 to 1.2 V, depending on the layer, so only the mean of many is a prediction. A state's shares are of its weight inside VASP's PAW spheres, and another division would give other shares.", "zero_of_the_shifts": "The blank only adds HfO₂ to HfO₂, which should shift nothing, yet its vacuum step lies 0.26 ± 0.05 V from that of the stack with no layer, for an unknown cause. So the zero of these shifts is unsure by about that much, and those from the blank were mostly more negative than the measured ones. This layer's mean shift is negative from the blank and positive from the stack with no layer, so the calculation doesn't show which way it moves a threshold.", "threshold_shift_of_all_cells_V": {"mean": -0.079, "standard_error": 0.065, "cells": 127, "mean_from_the_stack_with_no_layer": 0.186}, "r2SCAN": {"vacuum_step_hafnia_less_silica_eV": -2.561, "slab_gap_eV": 1.078, "highest_filled_state_shares": {"O": 0.93, "Si": 0.01, "Hf": 0.0, "U": 0.05, "Yb": 0.01}, "lowest_empty_state_shares": {"O": 0.03, "Si": 0.0, "Hf": 0.01, "U": 0.96, "Yb": 0.0}, "threshold_shift_V": 1.016, "largest_force_left_eV_per_angstrom": 0.233, "dopants": {"U": {"effective_coordination_number": 4.22, "oxygen_bond_angstrom": 2.012, "share_of_its_oxygens_on_Si": 0.28, "share_of_its_oxygens_on_Hf": 0.45}, "Yb": {"effective_coordination_number": 5.03, "oxygen_bond_angstrom": 2.195, "share_of_its_oxygens_on_Si": 0.45, "share_of_its_oxygens_on_Hf": 0.27}}, "Si_O_Si_bridges": 42, "oxygens_on_one_Si": 13, "O_O_bonds": 0}, "structure_from_the_learned_potentials": {"cell_angstrom": [10.5, 10.5, 30.0], "elements": "O Si Si Si O O O Si O O O O O O O Si O O Si Si O O Si O O Si O O Si O Si O Si O Si O O O Si O O O O O Si Si O O O Si O O O O Si O O Si O O O O O Si O Si O Si Si Si O O O O O Hf O Hf O O Hf Hf Hf Hf Hf O O O Hf O O O O Hf O Hf O O O O O O O O O O O O O Hf O Hf Hf O Hf Hf O O O O Hf Hf O O O Hf O O Hf O Hf Hf Hf O O O Hf O O O O Hf O O U U U U O O O O O O Yb O O O O O O U O O O O U O O O O O Yb", "tags": "11101010011010101100010010001110100001111110111101101010100001010011101011112111111121212122222122121222122212212221111121112221112222112212212111111111111111111111111111111", "positions_angstrom": [[1.552, 5.12, 21.023], [6.334, 10.149, 9.947], [3.068, 6.269, 10.734], [6.634, 8.382, 7.343], [10.49, 4.0, 14.612], [3.826, 2.789, 8.658], [7.514, 10.378, 11.005], [9.465, 2.589, 8.11], [0.504, 2.255, 7.647], [6.78, 10.096, 13.434], [2.023, 6.99, 9.665], [0.215, 10.23, 7.604], [5.054, 9.516, 10.719], [9.564, 5.928, 5.923], [5.861, 1.128, 9.433], [0.152, 10.073, 5.969], [0.387, 2.91, 11.737], [4.17, 10.204, 13.129], [8.408, 1.641, 5.674], [4.251, 2.934, 7.118], [5.741, 6.997, 7.345], [2.502, 9.688, 11.159], [5.97, 5.375, 7.265], [7.142, 5.053, 6.202], [6.825, 5.668, 11.226], [5.689, 0.572, 5.936], [8.088, 7.968, 6.799], [10.138, 7.206, 8.234], [10.377, 1.778, 10.786], [3.32, 7.236, 12.082], [5.775, 5.002, 10.178], [8.391, 1.663, 7.308], [4.728, 2.207, 9.929], [6.766, 9.087, 8.785], [2.854, 0.858, 5.981], [1.548, 0.157, 5.309], [4.211, 0.313, 5.266], [1.027, 0.991, 9.838], [0.371, 6.953, 9.663], [7.664, 4.188, 13.202], [5.391, 3.497, 10.661], [8.13, 1.626, 13.193], [2.45, 4.906, 11.244], [4.683, 4.481, 6.819], [8.121, 0.108, 12.505], [5.383, 9.875, 14.151], [5.523, 5.728, 13.499], [9.288, 2.308, 9.683], [3.076, 2.492, 6.056], [4.906, 2.006, 15.43], [10.303, 5.796, 10.568], [6.43, 4.784, 8.701], [0.039, 8.459, 10.421], [9.149, 4.119, 7.714], [7.008, 5.618, 12.835], [2.651, 0.53, 7.592], [4.513, 6.004, 10.015], [9.586, 7.378, 6.7], [9.504, 0.503, 5.275], [8.792, 3.213, 5.275], [6.974, 1.133, 5.085], [3.885, 1.396, 11.051], [6.045, 9.573, 6.43], [3.914, 10.336, 11.525], [5.433, 1.809, 6.972], [8.686, 4.574, 6.22], [9.767, 0.534, 11.683], [7.384, 2.807, 13.993], [9.209, 7.762, 13.76], [1.196, 0.878, 8.225], [8.868, 4.624, 17.431], [10.424, 8.464, 5.803], [1.821, 2.469, 21.205], [4.95, 2.618, 21.237], [1.398, 4.675, 16.912], [3.069, 3.576, 17.148], [10.19, 1.318, 23.1], [3.184, 4.066, 20.751], [4.949, 5.163, 20.934], [8.724, 1.973, 17.772], [7.214, 3.375, 17.503], [10.173, 4.507, 20.885], [6.63, 9.146, 20.702], [1.549, 1.633, 19.395], [6.69, 5.098, 24.488], [9.362, 8.598, 18.751], [4.941, 9.05, 24.853], [6.483, 4.933, 18.73], [4.941, 7.682, 23.382], [2.989, 0.163, 19.578], [3.185, 3.847, 22.902], [6.689, 6.565, 23.094], [10.193, 3.847, 22.906], [10.189, 5.096, 24.491], [3.188, 1.318, 23.097], [4.896, 1.178, 19.702], [4.937, 3.8, 24.853], [1.442, 9.046, 24.854], [3.716, 5.421, 16.156], [10.189, 6.566, 23.098], [1.469, 2.248, 17.488], [1.442, 3.799, 24.865], [1.439, 0.989, 24.915], [8.439, 0.992, 24.914], [1.315, 8.439, 21.195], [8.436, 6.244, 24.912], [6.697, 3.845, 22.905], [4.941, 0.99, 24.907], [5.958, 10.185, 18.815], [4.94, 2.431, 23.381], [6.697, 9.094, 22.899], [9.945, 9.076, 20.661], [1.439, 7.681, 23.38], [1.438, 6.243, 24.912], [8.44, 7.683, 23.38], [8.802, 1.608, 19.747], [4.99, 10.373, 21.174], [6.624, 7.688, 19.253], [1.073, 9.881, 17.071], [8.217, 10.441, 20.713], [10.19, 10.343, 24.486], [3.218, 9.039, 20.78], [8.417, 2.784, 21.314], [0.012, 0.368, 19.735], [3.191, 6.567, 23.098], [6.692, 10.346, 24.484], [10.192, 9.095, 22.898], [8.23, 5.234, 20.651], [6.641, 4.003, 20.748], [6.754, 2.39, 19.36], [1.439, 2.434, 23.389], [8.442, 2.435, 23.387], [3.189, 10.342, 24.484], [8.445, 3.801, 24.864], [0.782, 7.305, 17.491], [10.359, 3.014, 19.593], [3.188, 5.095, 24.489], [6.693, 1.317, 23.095], [3.379, 2.485, 15.475], [4.941, 6.243, 24.915], [8.443, 9.049, 24.855], [4.9, 6.561, 19.412], [3.189, 9.094, 22.897], [3.42, 5.117, 18.758], [2.479, 6.674, 17.268], [0.699, 9.241, 12.053], [3.766, 6.639, 14.115], [9.834, 9.736, 16.714], [2.564, 7.652, 15.371], [9.002, 9.234, 12.995], [7.63, 7.114, 17.054], [10.173, 1.267, 15.641], [3.147, 7.619, 19.426], [1.212, 9.907, 13.623], [6.093, 8.781, 17.079], [7.896, 3.042, 15.534], [2.384, 5.409, 13.831], [10.162, 6.102, 19.512], [9.524, 8.15, 15.295], [7.945, 6.794, 13.451], [5.191, 0.372, 15.497], [10.241, 3.12, 16.228], [5.26, 8.404, 14.855], [4.593, 7.363, 17.48], [4.945, 7.841, 21.202], [5.777, 2.544, 14.174], [8.549, 6.495, 18.571], [5.392, 2.698, 16.87], [0.049, 7.235, 13.015], [8.003, 9.925, 16.577], [8.392, 7.943, 21.262], [3.455, 2.652, 19.076], [0.677, 4.875, 12.285]]}, "structure_after_r2SCAN": {"cell_angstrom": [10.5, 10.5, 30.0], "elements": "O Si Si Si O O O Si O O O O O O O Si O O Si Si O O Si O O Si O O Si O Si O Si O Si O O O Si O O O O O Si Si O O O Si O O O O Si O O Si O O O O O Si O Si O Si Si Si O O O O O Hf O Hf O O Hf Hf Hf Hf Hf O O O Hf O O O O Hf O Hf O O O O O O O O O O O O O Hf O Hf Hf O Hf Hf O O O O Hf Hf O O O Hf O O Hf O Hf Hf Hf O O O Hf O O O O Hf O O U U U U O O O O O O Yb O O O O O O U O O O O U O O O O O Yb", "tags": "11101010011010101100010010001110100001111110111101101010100001010011101011112111111121212122222122121222122212212221111121112221112222112212212111111111111111111111111111111", "positions_angstrom": [[1.332, 4.865, 20.804], [6.284, 10.124, 9.918], [3.015, 6.134, 10.682], [6.634, 8.382, 7.343], [10.296, 3.725, 14.533], [3.826, 2.789, 8.658], [7.455, 10.291, 10.992], [9.465, 2.589, 8.11], [0.504, 2.255, 7.647], [6.737, 9.849, 13.407], [1.976, 6.923, 9.685], [0.215, 10.23, 7.604], [4.983, 9.483, 10.652], [9.564, 5.928, 5.923], [5.835, 1.118, 9.447], [0.152, 10.073, 5.969], [0.325, 2.755, 11.769], [4.132, 10.159, 13.065], [8.408, 1.641, 5.674], [4.251, 2.934, 7.118], [5.741, 6.997, 7.345], [2.447, 9.579, 11.185], [5.97, 5.375, 7.265], [7.142, 5.053, 6.202], [6.731, 5.641, 11.224], [5.689, 0.572, 5.936], [8.088, 7.968, 6.799], [10.138, 7.206, 8.234], [10.334, 1.646, 10.775], [3.294, 7.033, 12.097], [5.729, 4.955, 10.146], [8.391, 1.663, 7.308], [4.687, 2.182, 9.924], [6.766, 9.087, 8.785], [2.854, 0.858, 5.981], [1.548, 0.157, 5.309], [4.211, 0.313, 5.266], [1.018, 0.925, 9.843], [0.328, 6.883, 9.644], [7.533, 3.957, 13.048], [5.352, 3.463, 10.674], [8.05, 1.41, 13.205], [2.4, 4.749, 11.132], [4.683, 4.481, 6.819], [8.064, -0.08, 12.476], [5.306, 9.691, 14.059], [5.474, 5.518, 13.562], [9.276, 2.237, 9.68], [3.076, 2.492, 6.056], [4.747, 1.777, 15.281], [10.245, 5.695, 10.501], [6.43, 4.784, 8.701], [-0.024, 8.362, 10.415], [9.149, 4.119, 7.714], [6.918, 5.431, 12.804], [2.651, 0.53, 7.592], [4.456, 5.936, 9.962], [9.586, 7.378, 6.7], [9.504, 0.503, 5.275], [8.792, 3.213, 5.275], [6.974, 1.133, 5.085], [3.803, 1.35, 11.006], [6.045, 9.573, 6.43], [3.85, 10.293, 11.466], [5.433, 1.809, 6.972], [8.686, 4.574, 6.22], [9.734, 0.378, 11.681], [7.25, 2.612, 13.89], [9.138, 7.55, 13.655], [1.196, 0.878, 8.225], [8.652, 4.426, 17.378], [10.424, 8.464, 5.803], [1.588, 2.234, 20.99], [4.71, 2.406, 21.037], [1.2, 4.509, 16.797], [2.905, 3.36, 16.945], [9.951, 1.126, 22.881], [2.964, 3.838, 20.545], [4.71, 4.944, 20.748], [8.458, 1.794, 17.618], [6.966, 3.202, 17.371], [9.955, 4.273, 20.665], [6.398, 8.942, 20.507], [1.327, 1.394, 19.189], [6.451, 4.905, 24.269], [9.154, 8.382, 18.608], [4.702, 8.857, 24.634], [6.218, 4.743, 18.567], [4.702, 7.489, 23.163], [2.761, -0.05, 19.424], [2.947, 3.655, 22.683], [6.451, 6.373, 22.875], [9.954, 3.654, 22.686], [9.95, 4.904, 24.272], [2.949, 1.126, 22.878], [4.653, 0.952, 19.53], [4.698, 3.608, 24.634], [1.204, 8.854, 24.635], [3.516, 5.154, 15.978], [9.95, 6.374, 22.879], [1.262, 2.075, 17.296], [1.203, 3.607, 24.646], [1.2, 0.796, 24.696], [8.201, 0.8, 24.695], [1.091, 8.236, 20.997], [8.197, 6.052, 24.693], [6.458, 3.652, 22.686], [4.702, 0.798, 24.688], [5.727, 9.975, 18.649], [4.702, 2.239, 23.162], [6.458, 8.902, 22.68], [9.72, 8.891, 20.499], [1.2, 7.488, 23.161], [1.2, 6.05, 24.693], [8.202, 7.491, 23.161], [8.566, 1.398, 19.574], [4.765, 10.16, 20.994], [6.415, 7.488, 19.056], [0.942, 9.764, 17.094], [7.976, 10.23, 20.517], [9.951, 10.151, 24.266], [2.988, 8.81, 20.574], [8.195, 2.59, 21.112], [-0.224, 0.166, 19.578], [2.953, 6.374, 22.879], [6.453, 10.154, 24.265], [9.953, 8.903, 22.679], [8.004, 5.006, 20.422], [6.393, 3.797, 20.567], [6.515, 2.191, 19.193], [1.2, 2.241, 23.17], [8.203, 2.243, 23.168], [2.95, 10.15, 24.265], [8.206, 3.608, 24.645], [0.464, 7.127, 17.244], [10.14, 2.788, 19.366], [2.95, 4.903, 24.27], [6.455, 1.125, 22.876], [3.205, 2.218, 15.305], [4.703, 6.051, 24.696], [8.204, 8.857, 24.636], [4.707, 6.34, 19.211], [2.95, 8.902, 22.678], [3.226, 4.892, 18.57], [2.211, 6.461, 17.181], [0.651, 9.118, 12.046], [3.678, 6.422, 14.085], [9.725, 9.467, 16.593], [2.404, 7.417, 15.367], [8.934, 9.024, 12.913], [7.465, 6.868, 16.869], [9.934, 1.056, 15.606], [2.898, 7.394, 19.205], [1.138, 9.736, 13.669], [5.94, 8.538, 16.941], [7.712, 2.931, 15.437], [2.265, 5.249, 13.712], [9.982, 5.924, 19.392], [9.442, 7.945, 15.188], [7.902, 6.547, 13.441], [5.104, 0.165, 15.424], [10.027, 2.925, 16.185], [5.1, 8.211, 14.737], [4.417, 7.116, 17.317], [4.711, 7.632, 20.979], [5.643, 2.318, 14.043], [8.355, 6.309, 18.439], [5.173, 2.532, 16.711], [0.003, 7.062, 12.944], [7.868, 9.631, 16.457], [8.164, 7.742, 21.059], [3.229, 2.424, 18.869], [0.62, 4.729, 12.176]]}, "run_times": ["melt and quench of 2 cells with the learned potential PET-MAD, 64 runs (173 atoms): 2,969 to 5,810 s each on 4 vCPUs (AMD EPYC, Intel Xeon).", "r²SCAN relaxation in VASP, 127 runs (173 atoms): 1,730 to 6,597 s each on 16 vCPUs (AMD EPYC, Intel Xeon).", "HSE06 single point in VASP, 4 runs (173 atoms): 1,782 to 3,195 s each on 16 vCPUs (AMD EPYC, Intel Xeon).", "r²SCAN relaxation in VASP, with no result as it passed its time limit: 24,004 s on 16 vCPUs (Intel Xeon)."]}